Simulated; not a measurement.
{"formula": "Na3In(PO4)2", "space_group": "C2/m", "property": "effective masses", "method": {"name": "r²SCAN without spin–orbit coupling or phonons, as the bare bands' conductivity masses, averaged over each edge's carriers at 300 K", "program": "The DFT code and BoltzTraP2 26.3.1", "known_error": "In our tests against HSE06 with spin–orbit coupling, r²SCAN's mean masses were 8% off for the electrons of 12 semiconductors and 13% off for the holes of nine, which were mostly too light."}, "notes": ["A carrier's mass is the harmonic mean over directions.", "The distance to the next band is the least at one k-point, among the states within 0.1 eV of the edge.", "Coordinates of k are in the reciprocal axes of the conventional cell.", "The remaining notes are on the crystal's structure and ground state.", "The gap in r²SCAN is typically 20 to 30% too narrow, by our tests."], "structure": {"cell": {"a": 8.636, "b": 5.465, "c": 7.023, "beta": 90.14}, "sites": [["Na", "2a", 0, 0, 0], ["Na", "4i", 0.3104, 0, 0.7852], ["In", "2c", 0, 0, 0.5], ["P", "4i", 0.3469, 0, 0.2774], ["O", "4i", 0.2454, 0, 0.4571], ["O", "4i", 0.2494, 0, 0.0989], ["O", "8j", 0.0452, 0.2701, 0.7214]], "relaxed_in": "r²SCAN", "starting_structure": "a measured one from the Crystallography Open Database"}, "values": {"electron_mass_mₑ": 0.54, "electron_masses_by_direction_mₑ": {"along b": 0.46, "at 7° from a": 0.54, "at 7° from the normal to the ab plane": 0.65}, "electron_density_of_states_mass_mₑ": 0.54, "effective_density_of_conduction_states_at_300_K_per_cm3": 9.8e+18, "conduction_bottom_at": "Γ", "distance_to_the_next_conduction_band_eV": 3.03, "hole_mass_mₑ": 2.4, "hole_masses_by_direction_mₑ": {"along b": 1.7, "at 21° from [101]": 2.1, "at 10° from [10−1]": 5.0}, "hole_density_of_states_mass_mₑ": 2.4, "effective_density_of_valence_states_at_300_K_per_cm3": 9.4e+19, "valence_top_at": "zone-boundary point k = (1, 0, 0)", "distance_to_the_next_valence_band_eV": 0.31}, "ground_state": {"method": "r²SCAN", "program": "dft", "energy_above_hull_meV_per_atom": 0, "magnetic_order": "none"}, "notes_on_the_results": {"notes": ["The remaining notes are on the crystal's structure and ground state.", "The crystal's relaxation began in space group P2_1/m with 28 atoms in the primitive cell, and ended within 0.03 Å of the higher symmetry of space group C2/m."]}, "run_times": {"this_property": ["r²SCAN single point with band energies, 5 runs (14 atoms, 64 k-points): from 6 s (bands at 93 k-points) to 12 s (bands at 320 k-points) on 16 vCPUs (AMD EPYC), summing to 48 s.", "BoltzTraP2, band interpolation and Boltzmann transport (14 atoms, 4 bands, 539 irreducible k-points): 9 s on 4 vCPUs (Intel Xeon).", "Together these used 13 vCPU-minutes."]}}